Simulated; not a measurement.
{"formula": "Rb2NbO3F", "space_group": "I4mm", "property": "effective masses", "method": {"name": "r²SCAN without spin–orbit coupling or phonons, as the bare bands' conductivity masses, averaged over each edge's carriers at 300 K", "program": "The DFT code and BoltzTraP2 26.3.1", "known_error": "In our tests against HSE06 with spin–orbit coupling, r²SCAN's mean masses were 8% off for the electrons of 12 semiconductors and 13% off for the holes of nine, which were mostly too light."}, "notes": ["A carrier's mass is the harmonic mean over directions.", "The distance to the next band is the least at one k-point, among the states within 0.1 eV of the edge.", "Values are capped at 50 mₑ. A heavier mass is only rough, and the interpolation's noise can make it far too light.", "Coordinates of k are in the reciprocal axes of the conventional cell.", "The remaining notes are on the crystal's structure and ground state.", "The gap in r²SCAN is typically 20 to 30% too narrow, by our tests."], "caution": "Some of these results are doubtful; see the notes after them.", "values": {"electron_mass_mₑ": 0.48, "electron_masses_by_direction_mₑ": {"in the ab plane": 0.32, "along c": "over 50"}, "electron_density_of_states_mass_mₑ": 1.5, "effective_density_of_conduction_states_at_300_K_per_cm3": 4.6e+19, "conduction_bottom_at": "Γ", "distance_to_the_next_conduction_band_eV": 1.63, "hole_mass_mₑ": 1.7, "hole_masses_by_direction_mₑ": {"in the ab plane": 1.1, "along c": "over 50"}, "hole_density_of_states_mass_mₑ": 3.5, "effective_density_of_valence_states_at_300_K_per_cm3": 1.7e+20, "valence_top_at": "zone-boundary point k = (0.5, 0.5, 0)", "distance_to_the_next_valence_band_eV": 0.74}, "structure": {"cell": {"a": 3.998, "c": 14.522}, "sites": [["Rb", "2a", 0, 0, 0], ["Rb", "2a", 0, 0, 0.3095], ["Nb", "2a", 0, 0, 0.6485], ["O", "2a", 0, 0, 0.5237], ["O", "4b", 0, 0.5, 0.1634], ["F", "2a", 0, 0, 0.8042]], "relaxed_in": "r²SCAN", "starting_structure": "a calculated one, made by putting other elements into a structure from the Materials Project or the Crystallography Open Database and relaxing it with the learned potential PET-OMat"}, "ground_state": {"method": "r²SCAN", "program": "dft", "energy_above_hull_meV_per_atom": 0, "magnetic_order": "none"}, "notes_on_the_results": {"notes": ["Electrons, whose edge lies at Γ: 0.32 mₑ in the ab plane and over 22000 along c, with a harmonic mean of 0.48. Their density-of-states mass, with all bands and valleys, is 1.50 mₑ. At the edge's own wavevector, the next band lies 1.76 eV higher. Among the states within 0.1 eV of the edge, that vertical distance falls to about 1.63 eV.", "Holes, whose edge lies at the zone-boundary point k = (0.5, 0.5, 0): 1.12 mₑ in the ab plane and over 7500 along c, with a harmonic mean of 1.68. Their density-of-states mass, with all bands and valleys, is 3.52 mₑ. At the edge's own wavevector, the next band lies 0.82 eV lower. Among the states within 0.1 eV of the edge, that vertical distance falls to about 0.74 eV.", "HSE06 puts the valence top at zone-boundary point k = (0.5, 0.5, 0.5), so the holes' masses may differ from these."]}, "run_times": {"this_property": ["r²SCAN single point with band energies, 5 runs (7 atoms, 72 k-points): from 5 s (bands at 1 k-point) to 19 s (bands at 136 k-points) on 4 vCPUs (Intel Xeon), summing to 65 s.", "r²SCAN single point with band energies, 2 runs (7 atoms, 72 k-points, bands at 320 k-points): 4 to 13 s each on 16 vCPUs.", "BoltzTraP2, band interpolation and Boltzmann transport (7 atoms, 2 bands, 577 irreducible k-points): 31 s on 4 vCPUs (AMD EPYC).", "Together these used 11 vCPU-minutes."]}}